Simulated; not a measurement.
{"formula": "V2O3F3", "space_group": "P1", "property": "magnetic ordering temperature, exchange couplings and magnons", "method": {"name": "r²SCAN+U (U = 1 eV on V) fit to collinear orders' energies, with a classical Monte Carlo", "program": "The DFT code and UppASD 6.0.2", "known_error": "On oxides and fluorides with a U it was mostly too low, and came within a quarter of the measured ordering temperature for 7 of 9 in our first test but only 1 of 11 in a second, where it gave 0.1 to 2 times the measured one, and it was far too high for a ferromagnetic iodide."}, "notes": ["The couplings are from the energies of collinear orders, with the relaxed crystal held. 27 runs were made, in cells of up to 32 atoms. The k-meshes have 24 to 60 points.", "The magnons are from linear spin-wave theory without anisotropy.", "The Curie–Weiss temperature is much rougher than an ordering temperature, and can have the wrong sign where couplings compete.", "A coupling's neighbours are the number of such pairs that an atom of its first site has, on average.", "With the same couplings, quantum spins S would have mean-field and Curie–Weiss temperatures (S + 1)/S times as large as these classical ones.", "With a U the couplings and magnons may still be too strong. Classical spins order too low, which can hide that in the temperature.", "An element's sites are numbered as they come in the structure.", "The remaining notes are on the crystal's structure and ground state.", "r²SCAN+U can choose the wrong magnetic order, or give one to a crystal that really has none.", "A U can give moments to a compound with one d electron that really has none, as it does the metal SrVO₃, and VO₂, whose ions really pair."], "caution": "The crystal's structure or ground state is in some doubt; see the notes after the results.", "structure": {"cell": {"a": 5.124, "b": 5.16, "c": 9.086, "alpha": 75.01, "beta": 73.62, "gamma": 60.61}, "sites": [["V", "1a", 0, 0, 0], ["V", "1a", 0.1777, 0.2673, 0.2607], ["V", "1a", 0.4041, 0.5366, 0.5001], ["V", "1a", 0.6966, 0.787, 0.7606], ["O", "1a", 0.0856, 0.7062, 0.6203], ["O", "1a", 0.153, 0.0653, 0.1146], ["O", "1a", 0.286, 0.4617, 0.3712], ["O", "1a", 0.3018, 0.8279, 0.8682], ["O", "1a", 0.7423, 0.9483, 0.8753], ["O", "1a", 0.8586, 0.3105, 0.3748], ["F", "1a", 0.4313, 0.8825, 0.3746], ["F", "1a", 0.5014, 0.1437, 0.6175], ["F", "1a", 0.5806, 0.2074, 0.1187], ["F", "1a", 0.6547, 0.5626, 0.6194], ["F", "1a", 0.8913, 0.3818, 0.8722], ["F", "1a", 0.9948, 0.6434, 0.1217]], "relaxed_in": "r²SCAN+U (U = 1 eV on V)", "starting_structure": "a calculated one from the Materials Project"}, "values": {"neel_temperature_K": 49, "mean_field_temperature_K": 76, "curie_weiss_temperature_K": 27, "model_keeps_the_order": true, "magnon_bandwidth_meV": 63, "fastest_magnon_speed_km_per_s": 15, "slowest_magnon_speed_km_per_s": 5.5, "mean_spins_with_what_they_induce_μB": {"V2": 1.0, "V4": 1.0}, "chief_couplings": [{"pair": "V2–V2", "distance_Å": 5.12, "neighbours": 2, "spins": "parallel", "J_meV": 0.31}, {"pair": "V2–V2", "distance_Å": 5.16, "neighbours": 2, "spins": "opposed", "J_meV": -2.22}, {"pair": "V4–V4", "distance_Å": 5.12, "neighbours": 2, "spins": "parallel", "J_meV": 0.33}, {"pair": "V4–V4", "distance_Å": 5.19, "neighbours": 2, "spins": "opposed", "J_meV": -4.89}, {"pair": "V2–V4", "distance_Å": 5.14, "neighbours": 1, "spins": "parallel", "J_meV": 6.05}, {"pair": "V2–V4", "distance_Å": 5.17, "neighbours": 1, "spins": "opposed", "J_meV": 0.36}, {"pair": "V2–V4", "distance_Å": 5.24, "neighbours": 1, "spins": "parallel", "J_meV": 5.46}, {"pair": "V2–V4", "distance_Å": 5.24, "neighbours": 1, "spins": "opposed", "J_meV": 0.41}, {"pair": "V2–V4", "distance_Å": 5.33, "neighbours": 1, "spins": "opposed", "J_meV": 0.23}, {"pair": "V2–V4", "distance_Å": 5.37, "neighbours": 1, "spins": "opposed", "J_meV": -0.06}, {"pair": "V2–V4", "distance_Å": 7.14, "neighbours": 1, "spins": "parallel", "J_meV": 0.55}, {"pair": "V2–V4", "distance_Å": 7.23, "neighbours": 1, "spins": "parallel", "J_meV": 0.45}]}, "ground_state": {"method": "r²SCAN+U", "program": "dft", "energy_above_hull_meV_per_atom": 21, "magnetic_order": "antiferromagnetic"}, "notes_on_the_results": {"notes": ["They are fitted to E = −Σ J e·e over pairs of unit vectors, so a positive J favours parallel spins. There are 16 couplings, out to 9.1 Å, which take in those of longer bonds. Of the couplings, 4 are too small to tell from none, and taken as none. The fit has no separate term for 22 bonds within that reach, the shortest at 7.37 Å, so their couplings are either missing or taken in by others. The fit misses the energies by 0.05 meV per spin, where those energies span 20 meV per spin.", "All of one atom's couplings add up to: V2 +16.6, V4 +22.0 meV. In such a sum each counts as positive where it favours this order. In the model, parallel spins lie 6.2 meV per spin above this order, with the structure held.", "In the model this order is stable against every small turn, so no spiral, canting or other order lies lower.", "The remaining notes are on the crystal's structure and ground state.", "Another structure of this formula, one from the Materials Project in space group P1 too but with its atoms arranged differently, lies 9 meV per atom below the crystal."]}, "run_times": {"this_property": ["r²SCAN+U single point, 27 runs (spin-polarised): from 6 s (16 atoms, 60 k-points) to 45 s (32 atoms, 30 k-points) on 16 vCPUs, summing to 11 min.", "UppASD, classical Heisenberg Monte Carlo temperature scan with the model's ground state and spin waves (4 spins and 24 couplings per cell, supercells of some thousands of spins): 16 s on 16 vCPUs (AMD EPYC).", "Together these used 3.1 vCPU-hours."]}}